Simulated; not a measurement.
{"formula": "NaAg2GaF8", "space_group": "C2/m", "property": "refractive index and optical absorption", "method": {"name": "r²SCAN by independent particles, moved to HSE06's gap, without excitons, local fields, phonons or spin–orbit coupling", "program": "dft", "known_error": "We have no test on magnets, and in our tests on 54 other crystals with direct gaps over 1.2 eV, it missed the refractive index measured below the gap by 3% on average."}, "notes": ["The onsets share the error of HSE06's gap. We have no test on such magnets, and in our tests on 44 magnetic insulators of 3d metals HSE06 missed the measured gap by 0.7 eV on average.", "The remaining notes are on the crystal's structure and ground state.", "r²SCAN can choose the wrong magnetic order, or give one to a crystal that really has none."], "caution": "Some of these results are doubtful; see the notes after them.", "values": {"refractive_index_at_long_wavelengths": 1.64, "electronic_permittivity": 2.69, "refractive_index_at_589_nm": 1.72, "refractive_index_at_589_nm_by_polarisation": {"at 29° from a": 1.54, "at 30° from b": 1.79, "at 45° from c": 1.82}, "birefringence_at_long_wavelengths": 0.223, "birefringence_at_589_nm": 0.282, "abbe_number": 6.6, "onset_of_direct_absorption_at_1_per_μm_eV": 2.87, "onset_above_band_gap_eV": 0.03, "onset_of_direct_absorption_at_10_per_μm_eV": 2.98, "direct_absorption_at_589_nm_per_μm": 0, "efficiency_of_an_ideal_solar_cell_0.5_μm_thick_by_direct_absorption_percent": 6.1}, "structure": {"cell": {"a": 7.105, "b": 6.888, "c": 6.782, "beta": 95.18}, "sites": [["Na", "2a", 0, 0, 0], ["Ag", "4i", 0.4828, 0, 0.7426], ["Ga", "2c", 0, 0, 0.5], ["F", "4i", 0.2697, 0, 0.5077], ["F", "4i", 0.3115, 0, 0.03], ["F", "8j", 0.0102, 0.1845, 0.7071]], "relaxed_in": "r²SCAN", "starting_structure": "a calculated one from the Alexandria database"}, "ground_state": {"method": "r²SCAN", "program": "dft", "energy_above_hull_meV_per_atom": 43, "magnetic_order": "antiferromagnetic"}, "notes_on_the_results": {"notes": ["Every transition is moved up by 1.76 eV, which makes the least direct gap 2.86 eV, as in HSE06. That is also its band gap, to within 0.02 eV.", "The transition across r²SCAN's least direct gap is forbidden or nearly so: its Kane energy 2|p|²/m is under 0.01 eV. No transition at that point up to 3.0 eV higher has a mean Kane energy of 1 eV.", "Some polarisation reaches 1 per μm at 2.86 eV, and at 2.95 eV all of them do, a spread of 0.09 eV. The first polarisation lies at 23° from c and the last at 16° from a, 74° apart.", "Up to 10 eV, the mean ε₂, smoothed by 0.1 eV, has peaks of 2.0 at 3.1 eV, 0.40 at 4.6 eV, 2.2 at 5.3 eV and 2.9 at 5.9 eV.", "Sunlight (AM1.5G) offers 2.8 mA/cm² above the band gap of 2.84 eV, of which a film 500 nm thick on a mirror, with no reflection at its front, absorbs 2.6. With only the radiative loss of a perfect absorber with that gap, a film's efficiency would be 6.1%. That is as uncertain as the absorption near the edge.", "The shift exceeds the gap that it corrects, so the strength of the absorption near the edge is uncertain. Where that absorption is strong, the index is uncertain too, even at long wavelengths. In a magnet one shift for all transitions is crude, and those within an ion's own shell, which colour many such crystals, are missing.", "The remaining notes are on the crystal's structure and ground state.", "Without a U, the gap in r²SCAN of a compound with moments on an open d shell can be several times too narrow."]}, "run_times": {"this_property": ["HSE06 single point with band energies (24 atoms, 30 k-points, bands at 9 k-points, spin-polarised): 1.9 min on 16 vCPUs (Intel Xeon).", "r²SCAN single point with independent-particle optics (24 atoms, 128 k-points, 188 bands, k·p interpolation between the k-points, spin-polarised): 2.8 min on 16 vCPUs (Intel Xeon).", "r²SCAN single point with independent-particle optics (24 atoms, 128 k-points, 1 k-point for the optics, 31 empty bands, spin-polarised): 82 s on 16 vCPUs (Intel Xeon).", "Together these used 97 vCPU-minutes."]}}